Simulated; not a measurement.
{"formula": "CuGaSe2", "space_group": "I-42d", "property": "relaxed structure and ground state", "method": {"name": "rev-vdW-DF2", "program": "VASP 6.6.1", "in_general": "The crystal is relaxed with density functional theory in VASP, a plane-wave PAW code, using rev-vdW-DF2, a nonlocal van der Waals functional, with spin. DFT starts from a learned potential's guess (PET-MAD or PET-OMat) where that lies near the starting structure, and from the starting structure too where the guess goes far. A few collinear magnetic orders are tried wherever a moment survives, and the relaxation keeps the starting symmetry unless such an order lowers it. All this is at 0 K, for perfectly ordered crystals, without zero-point energy, spin–orbit coupling or a Hubbard U. VASP gives the energies, forces and stresses, and our own optimiser moves the atoms and the cell, with the stress corrected for the finite cutoff."}, "values": {"volume_Å3_per_atom": 22.31, "density_g_per_cm3": 5.42, "formation_energy_eV_per_atom": -0.456, "band_gap_eV": 0.0, "magnetic_order": "none"}, "structure": {"cell": {"a": 5.645, "c": 11.199}, "sites": [["Cu", "4a", 0, 0, 0], ["Ga", "4b", 0, 0, 0.5], ["Se", "8d", 0.2434, 0.25, 0.125]], "relaxed_in": "rev-vdW-DF2", "starting_structure": "a measured one from the Crystallography Open Database", "before_relaxation": {"space_group": "I-42d", "cell": {"a": 5.619, "c": 11.026}, "sites": [["Cu", "4a", 0, 0, 0], ["Ga", "4b", 0, 0, 0.5], ["Se", "8d", 0.2506, 0.25, 0.125]]}}, "measured": ["Measured at 293 K: a = 5.619 Å and c = 11.026 Å (Souilah et al., Journal of Solid State Chemistry, 2010; COD 1563485). The relaxed volume is 2.5% larger. In the measured cell, the relaxed fractional coordinates put every atom within 0.04 Å of its measured place."], "notes_on_the_results": {"notes": ["Relaxed CuGaSe₂: space group I-42d, 8 atoms in the primitive cell, 22.31 Å³ per atom, 5.42 g/cm³", "Neighbours: Cu has 4 Se at 2.42 Å [CuSe₄ tetrahedron]. Ga has 4 Se at 2.46 Å [GaSe₄ tetrahedron]. Se has 2 Cu at 2.42 Å and 2 Ga at 2.46 Å. The shortest Cu–Cu distance is 3.98 Å, Cu–Ga 3.98 Å and Ga–Ga 3.98 Å.", "Formation energy: −0.456 eV per atom, from fcc Cu (space group Fm-3m), α-Ga (space group Cmce) and trigonal Se (space group P3_121).", "Magnetism: no moments. No lower state came from starting with parallel spins.", "Band gap (rev-vdW-DF2): none, or under 0.05 eV, as the valence and conduction bands touch or nearly do. They are at most 0.01 eV apart, and the search goes no further. The density of states at the Fermi level, averaged over about 0.1 eV, is under 0.02 per eV per atom."]}, "run_times": {"this_calculation": ["VASP, rev-vdW-DF2 single point, 4 runs (8 atoms): from 24 s (147 k-points, light settings) to 54 s (245 k-points) on 16 vCPUs (AMD EPYC), summing to 2.4 min.", "The learned potential PET-OMat, finite-difference Hessian to precondition DFT's relaxation (8 atoms): 10 s on 4 vCPUs (AMD EPYC).", "VASP, rev-vdW-DF2 relaxation (8 atoms, 147 k-points, 3 steps): 86 s on 16 vCPUs (Intel Xeon).", "VASP, rev-vdW-DF2 single point with band energies, 2 runs (8 atoms, 245 k-points): 59 s (bands at 17 k-points) and 2.8 min (bands at 295 k-points) on 16 vCPUs (AMD EPYC).", "Together these used 2.0 vCPU-hours."]}}